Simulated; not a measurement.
{"formula": "Cs2CeW3O12", "space_group": "R-3m", "property": "effective masses", "method": {"name": "r²SCAN without spin–orbit coupling or phonons, as the bare bands' conductivity masses, averaged over each edge's carriers at 300 K", "program": "The DFT code and BoltzTraP2 26.3.1"}, "notes": ["A carrier's mass is the harmonic mean over directions.", "The distance to the next band is the least at one k-point, among the states within 0.1 eV of the edge.", "Spin–orbit coupling on its heavy atoms can change the masses markedly.", "Coordinates of k are in the reciprocal axes of the conventional cell.", "The remaining notes are on the crystal's structure and ground state.", "The gap in r²SCAN is typically 20 to 30% too narrow, by our tests.", "With spin–orbit coupling a gap in r²SCAN is usually too narrow, so it needn't be nearer the real one than the gap without."], "caution": "Some of these results are doubtful; see the notes after them.", "values": {"electron_mass_mₑ": 10, "electron_masses_by_direction_mₑ": {"in the ab plane": 16, "along c": 6.1}, "electron_density_of_states_mass_mₑ": 14, "effective_density_of_conduction_states_at_300_K_per_cm3": 1.4e+21, "conduction_bottom_at": "zone-boundary point k = (0, 0, 1.5)", "distance_to_the_next_conduction_band_eV": 0.0, "hole_mass_mₑ": 2.4, "hole_masses_by_direction_mₑ": {"in the ab plane": 3.6, "along c": 1.5}, "hole_density_of_states_mass_mₑ": 2.7, "effective_density_of_valence_states_at_300_K_per_cm3": 1.1e+20, "valence_top_at": "zone-boundary point k = (0, 0, 1.5)", "distance_to_the_next_valence_band_eV": 0.14}, "structure": {"cell": {"a": 7.368, "c": 19.048}, "sites": [["Cs", "6c", 0, 0, 0.38], ["Ce", "3a", 0, 0, 0], ["W", "9d", 0.5, 0, 0.5], ["O", "18h", 0.1221, 0.8779, 0.1788], ["O", "18h", 0.1417, 0.8583, 0.9308]], "relaxed_in": "r²SCAN", "starting_structure": "a calculated one from the Alexandria database"}, "ground_state": {"method": "r²SCAN", "program": "dft", "energy_above_hull_meV_per_atom": 49, "magnetic_order": "none"}, "notes_on_the_results": {"notes": ["The conduction band may be cerium's 4f, which r²SCAN misplaces."], "on_the_method": {"known_error": "We have no test on bands as narrow as its electrons', whose masses depend strongly on the functional, and whose real carriers often hop as small polarons."}}, "run_times": {"this_property": ["r²SCAN single point with band energies (18 atoms, 3×3×3 k-mesh, bands at 32 k-points): 19 s on 4 vCPUs (Intel Xeon).", "r²SCAN single point with band energies, 4 runs (18 atoms, 3×3×3 k-mesh): from 10 s (bands at 203 k-points) to 24 s (bands at 320 k-points) on 16 vCPUs, summing to 68 s.", "BoltzTraP2, band interpolation and Boltzmann transport (18 atoms, 10 bands, 385 irreducible k-points): 8 s on 4 vCPUs (AMD EPYC).", "Together these used 20 vCPU-minutes."]}}